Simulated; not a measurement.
{"step": "Ni(CH2CHCH2)(Cp)* → Ni(cyclo[CCHCHCHCH])(CH2CHCH2)* + H*", "covered_by": "CH2CHCH2*, 2 in the cell, or 2.1 a nm²", "abbreviations": {"Cp": "cyclopentadienyl, C5H5"}, "face": "NiAl(110)", "about": "Part of a network of reactions for the thermal atomic layer deposition of NiAl on itself. The slab was cut from the crystal at rev-vdW-DF2's lattice (a = 2.881 Å), and is 6.2 Å thick, with its lowest 50% of atoms held and Al and Ni outermost. In rev-vdW-DF2 it had the lowest surface energy of 8 endings of 5 low-index faces that aren't polar, each in its smallest cell, at chemical potentials midway between those of the film's equilibria with its two neighbouring solids. In rev-vdW-DF2's tests of this slab with Cl, CO and an adatom, a finer k-mesh than the energies' moved an energy of adsorption by up to 0.02 eV (1.2%), a wider cell (where the site was the same) by 0.01 eV (1.1%), and more held layers by 0.04 eV (2.9%), where the percentages are of those energies' mean size.", "method": "Plane-wave PAW DFT in our DFT code. rev-vdW-DF2 made the structures and vibrations, from starts that learned potentials proposed, and r²SCAN+rVV10, optB88-vdW and RPBE are single points on those structures. optB88-vdW is close kin to rev-vdW-DF2, so their agreement shows little. RPBE has no dispersion, so it binds large fragments too weakly, to the slab and to each other. A star marks what is adsorbed. Energies are electronic, with no zero-point energy unless they say so. PET-MAD ran with D3 dispersion. The slab is Al32Ni32, with its lowest 32 atoms held, in a cell of 0.94 nm² by 27.5 Å, with a dipole correction. Its k-mesh is 2×2 shifted for structures and 3×3 for energies, which are extrapolated from a Gaussian smearing of 0.2 eV. Each energy had a search for lower electronic states. rev-vdW-DF2's also tested for a magnet, and the other methods have spin only where it found one. In a bond or a structure the slab's atoms are marked (s) and the layer's (l), and z is from the slab's highest atom under the layer alone. Atoms count as bonded within 1.22 times the sum of their covalent radii plus 0.1 Å, and hollows of different stacking aren't told apart. Wavenumbers are with the slab held still, so by the reduced mass the stretch of a bond to one of its atoms is too low, by up to about half where that atom is much the lighter. The layer is held still too, so the stretch of a heavy atom's bond to one of its light atoms can be several times too low. The layer's copies are spectators, and whatever the equation names is added to them. Every structure has that same count, which stay whole on the slab but are arranged anew, and its energy is taken against the layer alone, as its own search arranged it, which needn't be the lowest way. What is added can squeeze the spectators into the rest of a small cell, which can cost more than on a wide face at this coverage. Only a metal atom that is added, bare or in a complex, may bond to spectators, and not if one of its ligands is their like. Any other bond to one counts as another species, and so as another step. Whether such a layer would form, or last at a process's temperature, isn't tested here. Each reactant and product is at its lowest found, in a cell of its own with the whole layer. But Ni(CH2CHCH2)(Cp)* was sought by landing the free molecule, so a lower form may lie behind a barrier. A path may pass through such a form, and the values still count from the given one.", "the_layer_alone_in_rev-vdW-DF2": {"copies_by_their_bonds": {"C to 1 Ni (×3)": 1, "C to 1 Al; C to 1 Ni (×2)": 1}}, "search": "The learned potential PET-MAD began 18 scans and 40 guesses with the bonds half made, tried tops in 64 further arrangements of the spectators, and refined the lowest. DFT tried 3 of its lowest paths, and a lower one may exist. Moves between sites, of the spectators too, are taken to be faster than the step.", "known_errors": ["Against 15 barriers of small molecules on Ru, Rh, Ir and NiAl, derived from measurements (three are those of functionals that match molecular beams, one of them RPBE), the mean absolute error was 0.41 eV (46% of the mean size) in rev-vdW-DF2, 0.50 (55%) in r²SCAN+rVV10, 0.35 (39%) in optB88-vdW and 0.16 (18%) in RPBE. On average rev-vdW-DF2 put the 7 from the gas 0.56 eV (77%) too low, the 5 splittings on the surface 0.29 eV (31%) too low and the 3 recombinations 0.28 eV (22%) too high. In rev-vdW-DF2, 29 differences between them of over 0.2 eV (0.87 on average) were 58% off, and 86% had the right sign. So rev-vdW-DF2 missed our pass mark (0.2 eV and 25%, with differences under 50% off and 85% right in sign). RPBE met it. Trends between faces are barely tested. No measured case had a halogen, a precursor or a large ligand, or was on Mo or a silicide.", "In all 26 whole reactions that were checked against tabulated enthalpies (of metal halides, carbonyls and RuO₄), all four methods put the way from the gaseous precursor to the film too far uphill, by a mean 1.6 to 1.9 eV a molecule (47% to 57% of the mean size). Their spread doesn't show this error, and how it's shared among the steps is unknown.", "That check is of clean faces. Among spectators only two values were checked, water's binding among O on Ru and CO's barrier to burning among O on Rh (with 0.44 of a layer, against the measured 0.5), and the mean absolute error was 0.18 eV (20% of the mean size) in rev-vdW-DF2, 0.33 (37%) in r²SCAN+rVV10, 0.18 (21%) in optB88-vdW and 0.27 (30%) in RPBE. These are too few for a pass.", "A lower arrangement may exist. A fragment that is no step's reactant has seldom had such a start.", "Of 161 random states and tops on covered faces, a search twice as long from another seed found one lower by over 0.1 eV for 29 (18%), by 1.12 eV at most, and only a higher one for 25. It found one for 1 of the 2 that had none.", "In 14 random cases with no spin in the narrower cells, VASP's r²SCAN+rVV10 gave the saddles' heights over their two ends within 0.008 eV of this program's on average (1.0% of their mean size), and 0.04 eV at worst."], "outcome": "The top is a saddle that was converged on DFT's forces, with a negative curvature along its mode. DFT relaxations from its two sides gave the structures before and after it. Those could stop at 0.05 eV/Å, so either may be a shelf and no true minimum.", "top_above_the_reactants_eV": {"covered": {"rev-vdW-DF2": 1.19, "r²SCAN+rVV10": 1.21, "optB88-vdW": 1.28, "RPBE": 1.47, "range": "0.28 eV, 22% of their mean size (0.09 eV without RPBE)"}, "clean": {"rev-vdW-DF2": 0.79, "r²SCAN+rVV10": 0.69, "optB88-vdW": 0.89, "RPBE": 1.32}}, "top_above_the_free_molecule_eV": {"covered": {"rev-vdW-DF2": 0.48, "r²SCAN+rVV10": 0.42, "optB88-vdW": 0.38, "RPBE": 1.86, "range": "1.48 eV, 189% of their mean size (0.10 eV without RPBE)", "signs": "agree"}, "clean": {"rev-vdW-DF2": 0.19, "r²SCAN+rVV10": 0.02, "optB88-vdW": 0.2, "RPBE": 1.5}}, "rise_of_the_top_from_the_clean_face_eV": {"rev-vdW-DF2": 0.29, "r²SCAN+rVV10": 0.4, "optB88-vdW": 0.18, "RPBE": 0.36, "range": "0.22 eV, 72% of their mean size (0.22 eV without RPBE)", "signs": "agree"}, "rates": {"about": "By transition-state theory, at kT/h over the highest in free energy of the top and the two sides, with no tunnelling, diffusion or count of equivalent paths. Where two fragments meet, a constant is per site, and is to be multiplied by both coverages. The adsorbate's atoms vibrate harmonically on a rigid slab, with imaginary modes and those under 50 cm⁻¹ raised to that, which understates the entropy of what is loosely bound. They leave out the layer's own vibrations and the entropy of its arrangements. The products apart have no energy here, so no rise to them is counted.", "°C": [200, 300, 400], "forward": {"rev-vdW-DF2_zero_point_change_to_the_top_eV": -0.18, "rev-vdW-DF2_prefactor_over_the_top_at_300_°C_per_s": "3.6e+12", "log10_rate_constant_per_s": {"rev-vdW-DF2": [1.7, 3.7, 5.0], "r²SCAN+rVV10": [1.6, 3.5, 5.0], "optB88-vdW": [0.8, 2.9, 4.4], "RPBE": [-1.2, 1.2, 3.0], "range": [2.9, 2.5, 2.0], "range_without_RPBE": [0.9, 0.8, 0.6]}}, "from_the_gas": {"about": "Of an ideal gas that is trapped at every collision, and then either leaves or takes this step, on 15 sites a nm². It assumes a free way to where the path begins, which may be a ready hole in the layer, so the real chance may be orders of magnitude lower.", "collisions_per_site_and_s_at_10_Pa": [6300.0, 5700.0, 5300.0], "log10_chance_per_collision_if_the_way_in_is_free": {"rev-vdW-DF2": [-8.7, -7.8, -7.2], "r²SCAN+rVV10": [-8.1, -7.4, -6.8], "optB88-vdW": [-7.6, -7.0, -6.5], "RPBE": [-23.4, -20.0, -17.6], "range": [15.8, 13.0, 11.1], "range_without_RPBE": [1.1, 0.8, 0.7]}}}, "in_rev-vdW-DF2": {"apart": {"Ni(CH2CHCH2)(Cp)*": "it lies clear of the slab"}, "along_the_path": {"before": {"eV_against_the_top_on_the_structures_mesh": -1.08, "parting_C18–H19_Å": 1.09, "bonded": "it lies clear of the slab"}, "top": {"eV_against_the_top_on_the_structures_mesh": 0.0, "parting_C18–H19_Å": 1.61, "bonded": "C to 1 Ni; H to 1 Ni"}, "after": {"eV_against_the_top_on_the_structures_mesh": -0.74, "parting_C18–H19_Å": 2.85, "bonded": "C to 1 Al and 1 Ni; H to 1 Al and 2 Ni"}}, "at_the_top": {"bonds_to_the_slab_Å": {"C18–Ni(s)": [2.0], "H19–Ni(s)": [1.53]}, "own_bonds_Å": {"Ni1–C2": 2.0, "Ni1–C5": 1.92, "C2–C5": 1.42, "Ni1–C7": 2.01, "C5–C7": 1.42, "Ni1–C10": 2.11, "Ni1–C12": 2.07, "C10–C12": 1.45, "Ni1–C14": 2.08, "C12–C14": 1.42, "Ni1–C16": 2.06, "C14–C16": 1.44, "Ni1–C18": 2.21, "C10–C18": 1.43, "C16–C18": 1.46}, "bader_charge_e": -0.31, "bader_charges_e": {"Ni1": 0.56, "C2": -0.13, "C5": -0.09, "C7": -0.13, "C10": -0.12, "C12": -0.12, "C14": -0.11, "C16": -0.16, "C18": -0.28}, "work_function_eV": {"the_layer_alone": 4.02, "with_it": 3.49}, "wavenumbers_cm-1": "931i 34 49 54 68 79 135 151 185 196 297 311 345 373 399 412 462 566 576 585 709 749 762 800 815 820 846 866 895 898 908 945 992 1003 1007 1037 1091 1158 1173 1199 1261 1304 1340 1371 1401 1450 1463 1676 2978 3002 3015 3065 3085 3099 3114 3128 3142", "to_the_nearest_spectators_Å": ["H11–H(l) 2.12", "H6–H(l) 2.25"], "structure_Å": "Ni1 0.00 0.00 3.74; C2 -1.75 -0.93 3.93; H3 -2.49 -0.79 3.13; H4 -2.11 -0.73 4.95; C5 -0.65 -1.80 3.72; H6 -0.52 -2.31 2.76; C7 0.40 -1.73 4.68; H8 0.17 -1.57 5.74; H9 1.35 -2.23 4.47; C10 1.70 0.87 2.86; H11 2.64 0.35 2.66; C12 1.37 1.51 4.11; H13 2.02 1.56 4.98; C14 0.07 2.07 3.99; H15 -0.47 2.63 4.74; C16 -0.41 1.71 2.68; H17 -1.40 1.95 2.30; C18 0.64 1.06 1.91; H19 0.10 -0.28 1.19; Ni(s) 0.72 0.47 0.00; H(l) 4.27 -0.97 2.42; H(l) -0.90 -4.47 2.26"}}, "notes": ["In RPBE the reactant lies above the free molecule at this structure, so barriers and rates from that state mean little there."], "run_times": ["a search for a fragment's layers with the learned potential PET-MAD (144 atoms): 3,710 s on 16 vCPUs (Intel Xeon).", "anneals by molecular dynamics, and relaxations with a learned potential, and not DFT (80 atoms): 106 s on one shared H100.", "relaxations with a learned potential, and not DFT (80 atoms): 2 s on one shared H100.", "rev-vdW-DF2 relaxation of a slab in our DFT code, 5 runs (80 atoms): 55 to 225 s each on 16 vCPUs (AMD EPYC).", "rev-vdW-DF2 single point on a slab in our DFT code, with a search for lower electronic states, 4 runs (80 to 99 atoms): 20 to 703 s each on 16 vCPUs (AMD EPYC, Intel Xeon).", "a search for a fragment's poses with the learned potential PET-MAD (83 atoms): 592 s on 16 vCPUs (AMD EPYC).", "a search for a step's saddles with the learned potential PET-MAD, 2 runs (83 to 99 atoms): 1,700 to 2,334 s each on 16 vCPUs (AMD EPYC, Intel Xeon).", "a search for a fragment's poses among spectators with the learned potential PET-MAD (99 atoms): 392 s on 16 vCPUs (AMD EPYC).", "rev-vdW-DF2 search for a saddle and its ends in our DFT code, with the learned potential PET-MAD choosing the steps (99 atoms): 1,043 s on 16 vCPUs (AMD EPYC).", "r²SCAN+rVV10 single point on a slab in our DFT code, with a search for lower electronic states, 2 runs (80 to 99 atoms): 155 to 167 s each on 16 vCPUs (AMD EPYC, Intel Xeon).", "optB88-vdW single point on a slab in our DFT code, with a search for lower electronic states, 2 runs (80 to 99 atoms): 46 to 81 s each on 16 vCPUs (AMD EPYC).", "RPBE single point on a slab in our DFT code, with a search for lower electronic states, 2 runs (80 to 99 atoms): 40 to 45 s each on 16 vCPUs (AMD EPYC).", "rev-vdW-DF2 force constants of an adsorbate by finite differences in our DFT code, 4 runs (99 atoms): 281 to 1,174 s each on 16 vCPUs (AMD EPYC, Intel Xeon)."]}